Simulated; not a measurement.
{"formula": "Ge8Se7S", "space_group": "P-1", "property": "point defect", "of": {"defect": "Ga on Ge's site", "site": ["Ge", "2i", 0.3495, 0.4641, 0.1214]}, "method": {"name": "HSE06 supercell at one k-point, with the atoms relaxed from where r²SCAN+rVV10 left them after a search in PBEsol, and corrected for its size, with r²SCAN+rVV10's changes of energy in a larger supercell of 192 atoms", "program": "VASP 6.6.1, with our DFT code for the band gap and the permittivities, and pydefect 0.10.1 for the correction", "known_error": "Twenty donors' levels were 0.13 eV from measured ones on average, but the eight deeper than 0.1 eV were 0.3 off and the worst 1.2; those tests had no larger supercell and no relaxation in the hybrid."}, "notes": ["Only the nearest neighbours are listed, so longer bonds may be left out. An element's sites are numbered in the order in which the structure lists them."], "caution": "The crystal's structure or ground state is in some doubt; see the notes after the results.", "values": {"host_band_gap_eV": 1.43, "stable_charges": [1, -1], "further_charges_may_be_stable": true, "transition_levels": [{"charges": "+1/-1", "above_valence_band_eV": 0.5, "below_conduction_band_eV": 0.93}]}, "structure": {"cell": {"a": 8.805, "b": 8.805, "c": 11.539, "alpha": 73.81, "beta": 73.65, "gamma": 62.17}, "sites": [["Ge", "2i", 0.088, 0.2162, 0.1227], ["Ge", "2i", 0.0898, 0.4721, 0.6256], ["Ge", "2i", 0.1533, 0.0244, 0.8768], ["Ge", "2i", 0.1587, 0.7781, 0.3762], ["Ge", "2i", 0.3332, 0.7267, 0.6297], ["Ge", "2i", 0.3495, 0.4641, 0.1214], ["Ge", "2i", 0.4004, 0.2845, 0.8785], ["Ge", "2i", 0.409, 0.0274, 0.3754], ["Se", "2i", 0.0305, 0.5211, 0.1459], ["Se", "2i", 0.1023, 0.0964, 0.3512], ["Se", "2i", 0.1471, 0.1537, 0.6481], ["Se", "2i", 0.2808, 0.7701, 0.1469], ["Se", "2i", 0.358, 0.3437, 0.3496], ["Se", "2i", 0.3936, 0.4076, 0.6505], ["Se", "2i", 0.4698, 0.9778, 0.8529], ["S", "2i", 0.2156, 0.7361, 0.8467]], "relaxed_in": "r²SCAN+rVV10", "starting_structure": "an ordered model of a disordered alloy, made by putting other elements into a structure from the Materials Project or the Crystallography Open Database and relaxing it with the learned potential PET-OMat"}, "ground_state": {"method": "r²SCAN+rVV10", "program": "our DFT code", "energy_above_hull_meV_per_atom": 30, "magnetic_order": "none"}, "notes_on_the_results": {"notes": ["Charges from +1 to −1 were calculated, in a supercell of 96 atoms whose images lie 12.4 Å apart. There, at one mean-value k-point, away from Γ, VASP relaxed 38 defect structures with PBEsol, and then, with r²SCAN+rVV10, the best at each charge that the defect held. A relaxation stops, often at its first step in the second functional, once it is predicted to gain under 4 meV more in the first or 8 meV in the second, and that gain is counted. One that runs out of steps may have up to 50 meV left. The size correction (after Kumagai and Oba) uses a static permittivity of 17 to 22 by axis. Each of three sites of Ge had its own search through the charges. The numbers here are for the site Ge6, on which the defect costs least in r²SCAN+rVV10, to within 0.05 eV, at a charge of 0. Of the eight sites that Ge has, only three were calculated.", "VASP then relaxed the perfect cell and four of the defect's structures in HSE06, on the same lattice but without dispersion forces. The perfect cell's atoms moved by up to 0.02 Å, which gained 0.04 eV, and the defect's structures were given the same moves beforehand. The valence-band top is the perfect cell's highest level, moved by r²SCAN's step from its k-point to the true top. The gap of 1.43 eV is HSE06's by our DFT code on r²SCAN's structure, plus the 0.02 eV by which relaxing widened it at the cell's k-point.", "With r²SCAN+rVV10, VASP also relaxed the states that are stable or nearly so in a larger supercell, of 192 atoms whose images lie 16.4 Å apart, and corrected them likewise. That changed their energies by −0.11 eV at +1, 0.00 eV at 0 and −0.01 eV at −1. HSE06 wasn't run in that cell, and its energies at those charges are given the same changes. A still larger cell might move a level by up to as much again, either way.", "As the Fermi level rises through the gap, the defect's charge goes from +1 to −1. (+1/−1) lies 0.50 eV above the valence-band top and 0.93 eV below the conduction-band bottom. It takes more than one electron at once, but there the charge 0 lies 0.06 eV higher, so near that a negative U isn't shown.", "Counting from the valence-band top, the study from r²SCAN+rVV10's energies, in HSE06's gap of 1.41 eV on r²SCAN's structure, has (+1/0) at 0.30 eV; (0/−1) at 0.42 eV.", "At a charge of −1, it has 3 Se at 2.71 to 2.75 Å and 2 Ge at 3.15 Å, where Ge had 3 Se at 2.55 Å, and lies 0.3 Å off the site. At a charge of +1, it has 3 Se at 2.35 Å, where Ge had 3 Se at 2.55 Å, and lies 0.9 Å off the site.", "The defect's own relaxation in HSE06 gained 0.23 eV at +1, 0.01 eV at 0 and 0.01 eV at −1.", "The following capture's numbers are only for information, and aren't settled, since one of its two states isn't counted as stable. At a charge of 0 the defect can capture an electron from the conduction-band bottom, which frees 1.00 eV. The atoms then move, by 3.4 amu^½ Å in mass-weighted distance, and give 0.40 eV to phonons, so the emission peaks at 0.60 eV. Of that relaxation, 0.05 eV is the correction for the cell's size, mostly for the ions' polarisation beyond it. The motion and its forces are only those within the cell. By the forces that set off that motion, the phonons' mean energy is 21 meV, and so the Huang–Rhys factor is 19. That makes the band 0.22 eV wide at half its height in the cold, and 0.35 eV at 300 K. The two states' parabolas cross 0.22 eV up, which is the classical barrier to capture without light. Any error in HSE06's gap passes into these energies. This capture is at the level (0/−1), 0.43 eV above the valence-band top and 1.00 eV below the conduction-band bottom. That isn't among the levels above, since the state at a charge of 0 misses being stable by 0.06 eV where it comes nearest. In that state, with one unpaired electron and 38% of the atoms' spin on one Ga, it has 3 Se at 2.54 Å, where Ge had 3 Se at 2.55 Å.", "The levels on the other sites are only for information, and are from r²SCAN+rVV10's energies in the first supercell, counted from HSE06's valence-band top. On Ge2 it costs 0.04 eV more in mid-gap, and has (+1/0) at 0.33 eV; (0/−1) at 0.48 eV. On Ge5 it costs 0.03 eV more in mid-gap, and has (+1/0) at 0.35 eV; (0/−1) at 0.50 eV.", "The remaining notes are on the crystal's structure and ground state.", "At its size, the gap in r²SCAN+rVV10 is typically 20 to 40% too narrow, by our tests, and can be under half the real one."]}, "run_times": {"this_property": ["Our DFT code, r²SCAN single point, 2 runs (32 atoms): 56 s (18 k-points) and 95 s (60 k-points) on 4 vCPUs (Intel Xeon).", "Our DFT code, r²SCAN single point with band energies (32 atoms, 18 k-points, bands at 68 k-points): 4 s on one H100 GPU.", "Our DFT code, r²SCAN single point with band energies, 2 runs (32 atoms): 54 s (32 k-points, bands at 4 k-points) and 77 s (18 k-points, bands at 52 k-points) on 4 vCPUs (Intel Xeon 6975P-C).", "Our DFT code, HSE06 single point with band energies (32 atoms, 12 k-points, bands at 9 k-points): 14 min on 32 vCPUs (Intel Xeon).", "Our DFT code, r²SCAN DFPT Γ-point phonons, permittivity and Born charges with their ground state (32 atoms, 48 k-points, 100-point k-mesh for the density and further k-points of its own for the field's response): 9.6 min on 32 vCPUs (AMD EPYC).", "pydefect, finite-size charge corrections, 60 runs: 2 to 5 s each on 4 vCPUs, summing to 2.6 min.", "Its runs, timed or not, include those on the perfect crystal, and the semilocal search for the defect's structures."]}}